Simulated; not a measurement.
{"formula": "RbAu2SbSe4", "space_group": "I222", "property": "refractive index and optical absorption", "method": {"name": "r²SCAN+rVV10 by independent particles, moved to HSE06's gap, without excitons, local fields, phonons or spin–orbit coupling", "program": "dft", "known_error": "In our tests on 54 crystals with direct gaps over 1.2 eV, it missed the refractive index measured below the gap by 3% on average, while Abbe numbers were about a quarter too high, and absorption near the edge was often only half the measured."}, "notes": ["Local fields, which are strong in a molecule or a molecular ion, would lower the index most along its bonds, and can halve the birefringence. If p, d or f levels of Au and Sb form a band edge, spin–orbit coupling mixes them, which can brighten a weak or forbidden transition, though not one that parity forbids.", "The onsets share the error of HSE06's gap. In our tests on 150 semiconductors to which it gave 1 to 4 eV, HSE06 missed the measured gap by 0.3 eV on average, and was up to about 1 eV too narrow in ionic ones.", "Coordinates of k are in the reciprocal axes of the conventional cell.", "The remaining notes are on the crystal's structure and ground state.", "Without spin–orbit coupling, a narrow gap in r²SCAN+rVV10 of a compound of Sb, Te, Hg or Tl can be too wide as well as too narrow."], "caution": "Some of these results are doubtful; see the notes after them.", "values": {"refractive_index_at_long_wavelengths": 2.66, "electronic_permittivity": 7.05, "refractive_index_at_589_nm": 3.15, "refractive_index_at_589_nm_by_polarisation": {"along a": 3.46, "along b": 3.02, "along c": 2.97}, "birefringence_at_long_wavelengths": 0.315, "birefringence_at_589_nm": 0.488, "abbe_number": null, "onset_of_direct_absorption_at_1_per_μm_eV": 1.9, "onset_above_band_gap_eV": 0.63, "onset_of_direct_absorption_at_10_per_μm_eV": 2.27, "direct_absorption_at_589_nm_per_μm": 6.2, "efficiency_of_an_ideal_solar_cell_0.5_μm_thick_by_direct_absorption_percent": 17.7}, "structure": {"cell": {"a": 6.656, "b": 8.327, "c": 8.848}, "sites": [["Rb", "2a", 0, 0, 0], ["Au", "4j", 0, 0.5, 0.1707], ["Sb", "2c", 0, 0, 0.5], ["Se", "8k", 0.211, 0.1787, 0.333]], "relaxed_in": "r²SCAN+rVV10", "starting_structure": "a calculated one from the Alexandria database"}, "ground_state": {"method": "r²SCAN+rVV10", "program": "dft", "energy_above_hull_meV_per_atom": 63, "magnetic_order": "none"}, "notes_on_the_results": {"notes": ["Every transition is moved up by 0.49 eV, which makes the least direct gap 1.27 eV, as in HSE06. That is also its band gap.", "The transition across r²SCAN+rVV10's least direct gap, at the zone-boundary point k = (0, 0, 1), is forbidden or nearly so: its Kane energy 2|p|²/m is under 0.01 eV. The first transition at that point whose mean Kane energy is 1 eV or more lies 1.20 eV higher.", "Direct absorption that is under 1 per μm, but can still matter in a thick piece, begins at the least direct gap of 1.27 eV.", "The polarisations' onsets lie close together: their spread, from where one reaches 1 per μm to where all do, is 0.07 eV.", "Up to 8 eV, the mean ε₂, smoothed by 0.1 eV, has peaks of 6.0 at 2.7 eV, 10 at 4.9 eV and 7.3 at 6.1 eV.", "Light of 589 nm lies above the direct gap, so the index there is the real part of a complex one, which we haven't tested and which can change fast with the wavelength. The mean index rises by 0.2596 from 656 to 486 nm, for an Abbe number of 8.3, which doesn't count, since the crystal absorbs at or near those wavelengths.", "Sunlight (AM1.5G) offers 36.9 mA/cm² above the band gap of 1.27 eV, of which a film 500 nm thick on a mirror, with no reflection at its front, absorbs 20.1. With only the radiative loss of a perfect absorber with that gap, a film's efficiency would be 17.7%."]}, "run_times": {"this_property": ["HSE06 single point with band energies (8 atoms, 4×4×4 k-mesh, bands at 2 k-points): 16 s on 16 vCPUs (AMD EPYC).", "r²SCAN+rVV10 single point with independent-particle optics (8 atoms, 144 k-points, 72-point k-mesh for the optics, 107 bands, k·p interpolation between the k-points): 2.4 min on 4 vCPUs (Intel Xeon).", "r²SCAN+rVV10 single point with independent-particle optics (8 atoms, 144 k-points, 1 k-point for the optics, 14 empty bands): 85 s on 4 vCPUs (Intel Xeon).", "Together these used 19 vCPU-minutes."]}}